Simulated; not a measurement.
{"step": "Ru(EtCp)(dmpd)* + O* → Ru(cyclo[C(CHCH3)CHCHCHCH])(dmpd)* + OH*", "abbreviations": {"dmpd": "2,4-dimethylpentadienyl, C7H11", "EtCp": "ethylcyclopentadienyl, C7H9"}, "face": "Ru(0001)", "about": "Part of a network of reactions for the thermal atomic layer deposition of Ru on itself. The slab was cut from the crystal at rev-vdW-DF2's lattice (a = 2.711, c = 4.276 Å), and is 6.4 Å thick, with its lowest 50% of atoms held. In rev-vdW-DF2's tests of this slab with Cl, CO and an adatom, a finer k-mesh than the energies' moved an energy of adsorption by up to 0.01 eV (0.5%), a wider cell (where the site was the same) by 0.01 eV (0.6%), and more held layers by 0.07 eV (3.3%), where the percentages are of those energies' mean size.", "method": "Plane-wave PAW DFT in our DFT code. rev-vdW-DF2 made the structures and vibrations, from starts that learned potentials proposed, and r²SCAN+rVV10, optB88-vdW and RPBE are single points on those structures. optB88-vdW is close kin to rev-vdW-DF2, so their agreement shows little, and RPBE has no dispersion, so it binds large fragments too weakly. A star marks what is adsorbed. Each fragment is alone in its cell on a clean face, where a film that grows is crowded and rough. Energies are electronic, with no zero-point energy unless they say so. The slab is Ru100, with its lowest 50 atoms held, in a cell of 1.59 nm² by 27.5 Å, with a dipole correction. Its k-mesh is 2×2 shifted for structures and 3×3 shifted for energies, which are extrapolated from a Gaussian smearing of 0.2 eV. Each energy had a search for lower electronic states. rev-vdW-DF2's also tested for a magnet, and the other methods have spin only where it found one. Wavenumbers are with the slab held still, so by the reduced mass the stretch of a bond to one of its atoms is too low, by up to about half where that atom is much the lighter. Reactants and products are each at their lowest found, and apart, from runs that aren't among those timed here. For a metal complex that any cycle doses, a whole silane, H2, O2, O3 and N2O, that is only among the forms in which it lands from the gas. Atoms count as bonded within 1.22 times the sum of their covalent radii plus 0.1 Å, and hollows of different stacking aren't told apart.", "search": "The learned potential PET-MAD began 18 scans and 40 guesses with the bonds half made, and refined the lowest, which it also tried at 24 other places. Another learned potential climbed from 32 copies of the lowest tops. DFT tried 4 of the lowest paths, and a lower one may exist. Moves between sites and conformers are taken to be faster than the step. One calculator jumped between all these structures, which is the likely cause of any warning on its trajectory's energy.", "known_errors": ["Against 15 barriers of small molecules on Ru, Rh, Ir and NiAl, derived from measurements (three are those of functionals that match molecular beams, one of them RPBE), the mean absolute error was 0.41 eV (46% of the mean size) in rev-vdW-DF2, 0.50 (55%) in r²SCAN+rVV10, 0.35 (39%) in optB88-vdW and 0.16 (18%) in RPBE. On average rev-vdW-DF2 put the 7 from the gas 0.56 eV (77%) too low, the 5 splittings on the surface 0.29 eV (31%) too low and the 3 recombinations 0.28 eV (22%) too high. In rev-vdW-DF2, 29 differences between them of over 0.2 eV (0.87 on average) were 58% off, and 86% had the right sign. So rev-vdW-DF2 missed our pass mark (0.2 eV and 25%, with differences under 50% off and 85% right in sign). RPBE met it. Trends between faces are barely tested. No measured case had a halogen, a precursor or a large ligand, or was on Mo or a silicide.", "In all 26 whole reactions that were checked against tabulated enthalpies (of metal halides, carbonyls and RuO₄), all four methods put the way from the gaseous precursor to the film too far uphill, by a mean 1.6 to 1.9 eV a molecule (47% to 57% of the mean size). Their spread doesn't show this error, and how it's shared among the steps is unknown.", "A random 162 steps were searched again on PET-MAD alone, about three times as hard and from another seed. In rev-vdW-DF2 its top was over 0.1 eV lower (about 14% of a typical barrier) in 24, and that much higher in 11. Only 10 of the lower ones were converged saddles that lead to the products, and those were at most 0.5 eV lower.", "As a test of the program alone, VASP made r²SCAN+rVV10 single points on the same structures for 1099 steps of smaller fragments without spin. Its barriers differed from our DFT code's by a mean 0.004 eV (0.6% of their mean size), and by at most 0.03."], "outcome": "On the lowest proposed path DFT found no saddle, and its products relaxed straight back to the reactants. The path may rise further, so the barrier is a lower bound for it. The top is no stationary point: DFT relaxed it with its reacting coordinates held where PET-MAD's path was highest, and with springs on any other bond within the adsorbate that was about to part.", "top_above_the_reactants_eV": {"rev-vdW-DF2": 1.4, "r²SCAN+rVV10": 1.56, "optB88-vdW": 1.43, "RPBE": 1.4, "range": "0.16 eV, 11% of their mean size (0.16 eV without RPBE)"}, "reaction_energy_eV": {"rev-vdW-DF2": -2.05, "r²SCAN+rVV10": -2.21, "optB88-vdW": -1.78, "RPBE": -0.44, "range": "1.77 eV, 109% of their mean size (0.43 eV without RPBE)", "signs": "agree"}, "rates": {"about": "By transition-state theory, at kT/h over the highest in free energy of the top and the two sides, with no tunnelling, diffusion or count of equivalent paths. Where two fragments meet, a constant is per site, and is to be multiplied by both coverages. The adsorbate's atoms vibrate harmonically on a rigid slab, with imaginary modes and those under 50 cm⁻¹ raised to that, which understates the entropy of what is loosely bound.", "°C": [200, 300, 400], "forward": {"rev-vdW-DF2_zero_point_change_to_the_top_eV": -0.14, "rev-vdW-DF2_prefactor_over_the_top_at_300_°C_per_s": "1.7e+12", "log10_rate_constant_per_s": {"rev-vdW-DF2": [-1.2, 1.2, 2.9], "r²SCAN+rVV10": [-3.0, -0.3, 1.6], "optB88-vdW": [-1.5, 0.9, 2.7], "RPBE": [-1.2, 1.2, 2.9], "range": [1.8, 1.5, 1.3], "range_without_RPBE": [1.8, 1.5, 1.3]}}, "backward": {"rev-vdW-DF2_zero_point_change_to_the_top_eV": 0.04, "rev-vdW-DF2_prefactor_over_the_top_at_300_°C_per_s": "1.2e+14", "log10_rate_constant_per_s": {"rev-vdW-DF2": [-23.0, -16.6, -12.0], "r²SCAN+rVV10": [-26.5, -19.4, -14.5], "optB88-vdW": [-20.5, -14.4, -10.2], "RPBE": [-5.9, -2.4, 0.0], "range": [20.6, 17.0, 14.5], "range_without_RPBE": [6.0, 5.0, 4.3]}}}, "in_rev-vdW-DF2": {"apart": {"Ru(EtCp)(dmpd)*": "C to 1 Ru (×2)", "O*": "O to 3 Ru", "Ru(cyclo[C(CHCH3)CHCHCHCH])(dmpd)*": "Ru to 4 Ru; C to 1 Ru (×7); C to 3 Ru; H to 1 Ru", "OH*": "O to 3 Ru"}, "along_the_path": {"before": {"eV_against_the_top_on_the_structures_mesh": -1.3, "parting_C24–H25_Å": 1.1, "forming_H25–O36_Å": 2.22, "bonded": "C to 1 Ru (×2); C to 2 Ru; H to 1 Ru; O to 3 Ru"}, "top": {"eV_against_the_top_on_the_structures_mesh": 0.0, "parting_C24–H25_Å": 1.61, "forming_H25–O36_Å": 1.07, "bonded": "C to 1 Ru (×3); H to 1 Ru; O to 3 Ru"}}, "at_the_top": {"bonds_to_the_slab_Å": {"C30–Ru(s)": [2.39], "C32–Ru(s)": [2.27], "H33–Ru(s)": [1.91], "C34–Ru(s)": [2.32], "O36–Ru(s)": [2.1, 2.11, 2.12]}, "own_bonds_Å": {"Ru1–C2": 2.16, "Ru1–C5": 2.18, "C2–C5": 1.43, "C5–C6": 1.51, "Ru1–C10": 2.19, "C5–C10": 1.43, "Ru1–C12": 2.15, "C10–C12": 1.43, "Ru1–C13": 2.14, "C12–C13": 1.44, "C12–C16": 1.51, "C20–C24": 1.5, "Ru1–C27": 2.35, "C24–C27": 1.41, "Ru1–C28": 2.2, "C27–C28": 1.45, "Ru1–C30": 2.2, "C28–C30": 1.44, "Ru1–C32": 2.22, "C30–C32": 1.49, "C32–H33": 1.16, "Ru1–C34": 2.35, "C27–C34": 1.47, "C32–C34": 1.48}, "bader_charge_e": -0.71, "bader_charges_e": {"Ru1": 0.7, "C2": -0.12, "C5": -0.07, "C6": 0.03, "C10": -0.1, "C12": -0.07, "C13": -0.1, "C16": 0.04, "C20": 0.02, "C24": -0.11, "C27": -0.06, "C28": -0.12, "C30": -0.22, "C32": -0.27, "C34": -0.2, "O36": -1.03}, "work_function_eV": {"clean": 5.29, "with_it": 4.09}, "d_band_centre_of_the_bonded_atoms_when_clean_eV": -1.46, "largest_move_of_a_slab_atom_Å": 0.07, "wavenumbers_cm-1": "322i 28 31 43 62 70 81 92 123 140 152 167 171 181 203 210 227 233 291 298 299 330 352 371 395 411 422 428 442 446 469 498 526 543 590 597 616 645 686 699 769 771 810 815 822 850 851 854 897 899 914 928 957 963 968 981 986 992 1008 1013 1018 1026 1045 1060 1120 1125 1177 1182 1196 1265 1279 1292 1330 1341 1354 1361 1363 1368 1412 1418 1424 1428 1430 1440 1445 1448 1467 1478 1766 2313 2846 2887 2921 2936 2972 2986 2993 3002 3010 3016 3022 3037 3037 3059 3067 3090 3103 3117", "structure_Å": "Ru1 0.00 0.00 4.12; C2 -2.05 0.62 4.38; H3 -2.58 -0.06 5.05; H4 -2.63 0.86 3.47; C5 -1.20 1.66 4.87; C6 -1.23 3.03 4.24; H7 -1.98 3.66 4.74; H8 -1.52 2.97 3.18; H9 -0.26 3.54 4.30; C10 -0.16 1.37 5.81; H11 0.53 2.19 6.02; C12 0.28 0.07 6.25; C13 -0.46 -1.10 5.89; H14 -1.54 -1.18 6.07; H15 0.06 -2.05 6.05; C16 1.61 -0.03 6.94; H17 1.47 0.01 8.04; H18 2.30 0.78 6.65; H19 2.09 -0.99 6.71; C20 3.93 1.36 3.79; H21 3.31 2.03 4.41; H22 4.95 1.37 4.21; H23 3.99 1.84 2.79; C24 3.38 -0.03 3.70; H25 4.15 -0.63 2.41; H26 3.71 -0.77 4.43; C27 2.11 -0.26 3.11; C28 1.34 -1.47 3.17; H29 1.67 -2.40 3.65; C30 0.13 -1.35 2.39; H31 -0.69 -2.06 2.38; C32 0.08 0.05 1.90; H33 -0.93 0.64 1.92; C34 1.34 0.71 2.33; H35 1.42 1.79 2.47; O36 4.44 -0.85 1.40; Ru(s) 0.34 -1.68 0.03; Ru(s) -1.02 0.70 0.02; Ru(s) 1.69 0.73 0.03; Ru(s) 3.07 -1.68 0.03; Ru(s) 5.82 -1.68 0.04; Ru(s) 4.44 0.74 0.03"}}, "notes": ["Ru(EtCp)(dmpd)* is taken as it lands from the gas, with no full bond from its Ru to the slab. A form with one may be much lower, and may be the one in which it lands on another face.", "Whatever has over nine atoms other than H is in a wider cell than the rest. Each energy is taken against its own cell's clean slab."], "doubts": ["Some of these results are doubtful; see the notes after them."], "notes_on_the_results": {"doubts": ["Ru(cyclo[C(CHCH3)CHCHCHCH])(dmpd)* has a ring that lies on the slab, and holds its Ru by only one carbon, so it's well on the way to splitting."]}, "run_times": ["a search for a fragment's poses with the learned potential PET-MAD (135 atoms): 786 s on 16 vCPUs (AMD EPYC).", "a search for a step's saddles with the learned potential PET-MAD (136 atoms): 2,915 s on 16 vCPUs (AMD EPYC).", "rev-vdW-DF2 search for a saddle and its ends in our DFT code, with the learned potential PET-MAD choosing the steps, 2 runs (136 atoms): 1,404 to 3,037 s each on 16 vCPUs (AMD EPYC).", "rev-vdW-DF2 relaxation of a slab in our DFT code (100 atoms): 82 s on 16 vCPUs (AMD EPYC).", "rev-vdW-DF2 single point on a slab in our DFT code, with a search for lower electronic states, 3 runs (100 to 136 atoms): 43 to 1,099 s each on 16 vCPUs (AMD EPYC).", "r²SCAN+rVV10 single point on a slab in our DFT code, with a search for lower electronic states, 2 runs (100 to 136 atoms): 330 to 679 s each on 16 vCPUs (AMD EPYC).", "optB88-vdW single point on a slab in our DFT code, with a search for lower electronic states, 2 runs (100 to 136 atoms): 94 to 156 s each on 16 vCPUs (AMD EPYC).", "RPBE single point on a slab in our DFT code, with a search for lower electronic states, 2 runs (100 to 136 atoms): 73 to 175 s each on 16 vCPUs (AMD EPYC).", "searches for saddles and their ends with a learned potential, and not DFT (136 atoms): 26 s on one shared H100.", "rev-vdW-DF2 force constants of an adsorbate by finite differences in our DFT code, 6 runs (136 atoms): 1,834 to 2,126 s each on 16 vCPUs (AMD EPYC)."]}